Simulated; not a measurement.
{"formula": "GaP3O9", "space_group": "Cc", "property": "relaxed structure and formation energy", "method": {"name": "r²SCAN", "program": "dft", "known_error": "On oxides and halides in our tests, it missed measured formation enthalpies by 0.07 eV per atom and volumes by 1% on average. Its competing phases and elements may have used any of our builds. Put on one zero, their energies agreed within 0.13 meV per atom in nine of ten, but about one magnetic run in fifty ended in another state."}, "notes": ["A learned potential took the relaxation's first steps, and DFT finished it. No distortion of lower symmetry was looked for, except any that an order of spins or orbitals brings, so the crystal may be unstable against one.", "The hull is built from a list of measured and predicted phases of these elements, in the same method. Most of those were relaxed by a learned potential and then loosely by DFT, which in a few left the potential's cell as it was.", "A label such as P1 counts that element's sites, in the structure's order.", "A crystal with this formula and space group has been made, but this one began from another, predicted structure, and needn't have the same arrangement of atoms.", "The formation energy is relative to α-Ga, black P (measured enthalpies usually start from red P or else from white P, which lies higher) and O₂ molecules.", "The gap in r²SCAN is typically 20 to 30% too narrow, by our tests."], "structure": {"cell": {"a": 13.005, "b": 6.403, "c": 9.331, "beta": 126.53}, "sites": [["Ga", "4a", 0, 0.239, 0], ["P", "4a", 0.1354, 0.1022, 0.8214], ["P", "4a", 0.2432, 0.4513, 0.7362], ["P", "4a", 0.3628, 0.0859, 0.676], ["O", "4a", 0.026, 0.1154, 0.8327], ["O", "4a", 0.1186, 0.0378, 0.1819], ["O", "4a", 0.1524, 0.4046, 0.0892], ["O", "4a", 0.1656, 0.3294, 0.7906], ["O", "4a", 0.2653, 0.0525, 0.0084], ["O", "4a", 0.2783, 0.2832, 0.6465], ["O", "4a", 0.3589, 0.4596, 0.4028], ["O", "4a", 0.3988, 0.0277, 0.3392], ["O", "4a", 0.4684, 0.1514, 0.6659]], "relaxed_in": "r²SCAN", "before_relaxation": {"source": "a calculated one from the Alexandria database", "space_group": "Cc", "cell": {"a": 13.205, "b": 6.482, "c": 9.468, "beta": 126.47}, "sites": [["Ga", "4a", 0, 0.2404, 0], ["P", "4a", 0.1361, 0.1012, 0.8229], ["P", "4a", 0.244, 0.4501, 0.7379], ["P", "4a", 0.3623, 0.0875, 0.675], ["O", "4a", 0.0282, 0.1187, 0.8353], ["O", "4a", 0.1169, 0.0372, 0.1823], ["O", "4a", 0.1514, 0.4089, 0.0918], ["O", "4a", 0.1702, 0.3266, 0.7963], ["O", "4a", 0.2641, 0.0473, 0.0077], ["O", "4a", 0.2792, 0.2846, 0.648], ["O", "4a", 0.3588, 0.4583, 0.4009], ["O", "4a", 0.3987, 0.0269, 0.3368], ["O", "4a", 0.4665, 0.1517, 0.6636]]}}, "values": {"formation_energy_eV_per_atom": -2.279, "energy_above_hull_meV_per_atom": 8, "cohesive_energy_eV_per_atom": 5.25, "band_gap_eV": 6.01, "gap_is_direct": false, "least_direct_gap_eV": 6.05, "density_g_per_cm3": 3.26, "volume_Å3_per_atom": 12.01, "magnetic_order": "none", "dimensions_of_bonding": 3, "is_polar": true, "nearest_neighbours_Å": {"P–O": 1.48, "Ga–O": 1.94}, "neighbours": {"Ga": "6 O at 1.94 to 1.97 Å [GaO₆ octahedron, angles 85 to 97°]", "P1, P2 and P3": "4 O at 1.48 to 1.59 Å", "O1, O2, O3, O7, O8 and O9": "1 P at 1.48 to 1.49 Å and 1 Ga at 1.94 to 1.97 Å (P–O–Ga 135 to 145°)", "O4, O5 and O6": "2 P at 1.57 to 1.59 Å (142 to 156° apart)"}, "lowest_mixture_of_other_formulas": [{"formula": "P2O5", "space_group": "Pnma", "share_of_atoms": 0.538, "formation_energy_eV_per_atom": -2.118, "structure_is_from": "the Materials Project"}, {"formula": "GaPO4", "space_group": "P3_121", "share_of_atoms": 0.462, "formation_energy_eV_per_atom": -2.312, "structure_is_from": "the Materials Project"}], "energy_above_that_mixture_meV_per_atom": -71}, "notes_on_the_results": {"notes": ["Through its 6 O, Ga shares corners with 6 P. Through its 4 O, each P shares corners with 2 Ga and 2 P (P–O–P 142 to 156°).", "The crystal lies 8 meV per atom above another structure of this formula, one from the Materials Project in space group Cc too but with its atoms arranged differently. That structure has a formation energy of −2.287 eV per atom and 11.8 Å³ per atom, and is listed with 78 atoms in its primitive cell. On its own mesh of k-points, that structure's gap is 6.0 eV in r²SCAN.", "The relaxed crystal is itself among the listed phases.", "No moments survive from a start with parallel spins.", "The band gap is indirect, from the zone-boundary point k = (0.5, 0.5, −0.5) to Γ. The least direct gap lies at Γ. Here k is in the reciprocal axes of the conventional cell."]}, "run_times": {"relaxation_and_ground_state": ["The learned potential PET-MAD, first guess at the structure, which DFT may not use (26 atoms): 16 s on 4 vCPUs (AMD EPYC).", "r²SCAN single point, 2 runs (26 atoms): 12 s (36 k-points, spin-polarised) and 19 s (144 k-points) on 16 vCPUs (AMD EPYC).", "r²SCAN relaxation (26 atoms, 36 k-points, 6 steps): 16 s on 16 vCPUs (AMD EPYC).", "r²SCAN single point with band energies (26 atoms, 36 k-points, bands at 78 k-points): 21 s on 16 vCPUs (AMD EPYC).", "r²SCAN single point with band energies (26 atoms, 36 k-points, bands at 12 k-points): 19 s on 4 vCPUs (AMD EPYC).", "Together these used 20 vCPU-minutes."]}}